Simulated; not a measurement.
{"formula": "LiLaMg2Ge2", "space_group": "P-3m1", "property": "orbital make-up of the electronic states", "method": {"name": "r²SCAN, with Löwdin's projections of the states", "program": "our DFT code", "known_error": "In our tests on 61 crystals, our DFT code and VASP agreed within 0.05 eV on a centre and 1 point on a share nine times in ten, but another choice of orbitals often changes a share by 10 to 60% of itself, and typically moves a centre by 0.1 eV, or by 0.3 for an early metal's d and 0.7 for a metal's p."}, "notes": ["Our DFT code projects the states on free atoms' orbitals, made orthogonal by Löwdin's method, and our own script averages over energy, so counts and shares are approximate.", "A shell's centre is the mean energy of the middle 80% of its filled states, over all its element's atoms, and its marks are the means around their 10% and 90% points. Its count includes its share of the bonds, so a formally empty shell has one too.", "Energies are from the Fermi level, and states are counted down to −12 eV, or −17 for La 5d, Ge 4s and Ge 4p. A shell may have gaps between its marks, so its centre is a mean and needn't be a level. Weight in a distant band can pull a mark far out, and the centre too.", "Densities of states are of both spins, and are converged to about 5%, except beside narrow peaks and in dips. Those at the Fermi level are averaged over about 0.1 eV, so beside a steep edge they take in its tail.", "The rest of the states lies in shells that aren't named, such as most elements' outer s, or in no orbital, as between the atoms. Most metals' empty p shells aren't projected on, so their neighbours' counts and shares take in part of that weight.", "The d shell of La is wide enough to take in part of the neighbours' states, so its weight in the filled states and at the Fermi level can be too high.", "The f shell of La is empty in the free atom, so its count is mixed in from other states, and its weight in the filled states and at the Fermi level depends much on the projection."], "structure": {"cell": {"a": 4.528, "c": 7.278}, "sites": [["Li", "1a", 0, 0, 0], ["La", "1b", 0, 0, 0.5], ["Mg", "2d", "1/3", "2/3", 0.1475], ["Ge", "2d", "1/3", "2/3", 0.7526]], "relaxed_in": "r²SCAN", "starting_structure": "a calculated one from the Alexandria database"}, "values": {"filled_shells": {"La 5d": {"electrons_per_atom": 2.1, "centre_eV": -2.45, "lower_mark_eV": -7.2, "upper_mark_eV": -1.0}, "La 4f": {"electrons_per_atom": 0.2, "centre_eV": -1.38, "lower_mark_eV": -4.1, "upper_mark_eV": -0.4}, "Ge 4s": {"electrons_per_atom": 1.5, "centre_eV": -8.49, "lower_mark_eV": -9.1, "upper_mark_eV": -5.9}, "Ge 4p": {"electrons_per_atom": 3.9, "centre_eV": -2.2, "lower_mark_eV": -3.9, "upper_mark_eV": -0.9}}, "states_at_the_fermi_level_per_eV_per_atom": 0.067, "mean_states_per_eV_per_atom_in_ranges_from_the_fermi_level": {"−1.5 to 0 eV": 0.35, "−0.3 to 0 eV": 0.051, "0 to 0.3 eV": 0.14, "0 to 1.5 eV": 0.36}, "shares_at_the_fermi_level_percent": {"La 5d": 43, "Ge 4p": 37, "La 4f": 6, "Ge 4s": 1, "the rest": 14}, "states_at_the_fermi_level_per_eV_per_atom_of_its_element": {"La 5d": 0.17, "La 4f": 0.025, "Ge 4s": 0.002, "Ge 4p": 0.073}}, "ground_state": {"method": "r²SCAN", "program": "our DFT code", "energy_above_hull_meV_per_atom": 0, "magnetic_order": "none"}, "notes_on_the_results": {"notes": ["Within 1.5 eV of the Fermi level the density of states, per eV and atom and averaged over about 0.1 eV, is highest (0.89) at +1.45 eV. Within 1.5 eV of the Fermi level it is lowest (0.044) at −0.10 eV."]}, "run_times": {"this_property": ["Our DFT code, r²SCAN single point with density of states (6 atoms, 405 k-points, 2,601-point k-mesh for the density of states): 13 s on 16 vCPUs (Intel Xeon)."]}}